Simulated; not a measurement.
{"formula": "V2CuSb3", "space_group": "P-4m2", "property": "magnetocrystalline anisotropy and orbital moments", "method": {"name": "r²SCAN with spin–orbit coupling, in the projected form, by second variation, summed by tetrahedra, without the spins' canting", "program": "dft", "known_error": "On 20 ferromagnetic metals in our tests, given their measured structures and orders, it had the measured easy direction for 16 and the anisotropy constant within a factor of two for 10, but another order can reverse its sign. r²SCAN has no unique form for spins that can tilt. On 60 random magnets with small cells, in the DFT code but with smearing, older PAW data and coarser k-meshes, the spin–orbit part in its multicollinear form, which we trust less, differed from the projected form's by a median of 21%, and had the other sign for 6."}, "notes": ["The anisotropy is for 0 K, and includes the dipolar energy. We haven't tested the orbital moments against measurements.", "An element's sites are numbered as they come in the structure.", "The remaining notes are on the crystal's structure and ground state.", "r²SCAN can give a metal moments that are too large, or that the real one lacks, and can choose the wrong order."], "caution": "The crystal's structure or ground state is in some doubt; see the notes after the results.", "values": {"anisotropy_constant_MJ_per_m3": -1.74, "anisotropy_energy_meV_per_magnetic_atom": -0.6, "easy_plane_at_right_angles_to": "c", "direction_is_clear_of_the_k_point_error": true, "field_that_turns_it_out_of_the_plane_T": 20, "spin_magnetisation_T": 0.22, "orbital_moments_μB": {"spins along c": {"V": -0.002, "Sb1": 0.002}, "spins along a": {"V": -0.013, "Sb1": 0.0}}}, "structure": {"cell": {"a": 3.705, "c": 8.063}, "sites": [["V", "2g", 0, 0.5, 0.2619], ["Cu", "1a", 0, 0, 0], ["Sb", "1b", 0.5, 0.5, 0], ["Sb", "2g", 0, 0.5, 0.6201]], "relaxed_in": "r²SCAN", "starting_structure": "a calculated one from the Alexandria database"}, "ground_state": {"method": "r²SCAN", "program": "dft", "energy_above_hull_meV_per_atom": 123, "magnetic_order": "ferromagnetic", "kind_of_order_is_decided_in_this_method": false}, "notes_on_the_results": {"notes": ["Spin–orbit coupling is added to the collinear state by second variation. In r²SCAN the spin moments within atomic spheres are V 1.16, Sb1 −0.09, Sb2 −0.10 μB.", "The spins lie in the plane at right angles to c. Along c they cost 0.60 meV per magnetic atom more, so K = −1.74 MJ/m³, to within about 0.04 from the k-points and how they are summed.", "In meV per magnetic atom, the energy along a less that along c is made of −0.60 from spin–orbit coupling in second variation with smearing, +0.00 from removing the smearing and +0.00 from the dipolar fields between the atoms (without a sample's shape). Half the change in each element's spin–orbit energy is V −0.08, Cu −0.01, Sb −0.48. That splits what two elements cause together equally between them, and would add up to the first part if second order were exact.", "Orbital moments are means over a site's atoms, projected on orthogonalised (Löwdin) atomic orbitals, in second variation, and positive where parallel to the atom's spin.", "As a magnet it has no easy axis, and so no magnetic hardness.", "The dipolar part is summed over the spin density of the run without spin–orbit coupling. It leaves out each atom's field on itself, taking an atom to be all the points that lie nearest to it.", "In its projected form, r²SCAN sees the spin density only along the direction that is being tested, so a tilt of the spins away from that direction has no exchange field. Symmetry lets the spins cant when they lie along some of these directions. The projected form leaves out the energy of that canting, which can exceed the whole anisotropy, and reverse its sign.", "The finest k-mesh has 11,664 points. The directions' energies are summed on it by tetrahedra, which have no smearing but converge more slowly with the k-mesh. The density, the spin and orbital moments and the elements' shares have a Gaussian smearing of 0.1 eV. The PAW data and the cutoff, of 495 eV, are the defaults of the DFT code.", "The remaining notes are on the crystal's structure and ground state.", "The magnetic order is undecided, since the lowest states are too close to rank with confidence."]}, "run_times": {"this_property": ["r²SCAN single point (6 atoms, 432 k-points, spin-polarised): 53 s on 4 vCPUs (Intel Xeon).", "NumPy and SciPy, dipolar sum over the spin density: 6 s on 4 vCPUs (Intel Xeon).", "r²SCAN single point with force-theorem magnetic anisotropy, continued from the converged state, 2 runs (6 atoms, 432 k-points, spin-polarised): 11 min (3,456-point k-mesh for the non-self-consistent bands) and 21 min (11,664-point k-mesh for the non-self-consistent bands) on 4 vCPUs (Intel Xeon).", "Together these used 2.2 vCPU-hours."]}}